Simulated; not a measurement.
{"formula": "HfIr2", "space_group": "I4_1/amd", "property": "Bader charges", "method": {"name": "r²SCAN, with Bader's analysis of the density", "program": "our DFT code", "known_error": "In our tests on over 100 crystals, our DFT code's and VASP's mean charges of an element differed by 0.01 e in the median, and by about 0.3 e at most, in perchlorates, where our DFT code's match a calculation with all the electrons."}, "notes": ["Sites are numbered by element in the order of the structure's list, and are given only where an element's atoms differ by 0.05 e or more.", "A Bader charge is not an oxidation state: in a salt it's usually smaller, and in an alloy it also counts how the atoms share the space.", "Our own script averages the atoms' charges, and gives any maximum of the density on a bond between two like atoms of a non-metal or metalloid to those atoms.", "Electrons between the atoms, as in an electride, count as an atom's unless the density has a maximum there.", "The values leave out spin–orbit coupling."], "values": {"mean_charges_e": {"Hf": 1.8, "Ir": -0.9}, "charges_of_unlike_sites_e": {"Ir1": -0.71, "Ir2": -1.09}, "mean_basin_volumes_Å3": {"Hf": 11.6, "Ir": 18.1}}, "structure": {"origin_choice": 2, "cell": {"a": 3.937, "c": 24.713}, "sites": [["Hf", "8e", 0, 0.25, 0.2982], ["Ir", "8e", 0, 0.25, 0.1247], ["Ir", "8e", 0, 0.25, 0.7931]], "relaxed_in": "r²SCAN", "starting_structure": "a calculated one from the Open Quantum Materials Database"}, "ground_state": {"method": "r²SCAN", "program": "our DFT code", "energy_above_hull_meV_per_atom": 0, "magnetic_order": "none"}, "run_times": {"this_property": ["Our DFT code, r²SCAN single point with Bader charges (12 atoms, 484 k-points): 39 s on 4 vCPUs (AMD EPYC)."]}}